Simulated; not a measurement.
{"formula": "Ta3Ni2Si", "space_group": "Fd-3m", "property": "orbital make-up of the electronic states", "method": {"name": "r²SCAN, with Löwdin's projections of the states", "program": "our DFT code", "known_error": "In our tests on 61 crystals, our DFT code and VASP agreed within 0.05 eV on a centre and 1 point on a share nine times in ten, but another choice of orbitals often changes a share by 10 to 60% of itself, and typically moves a centre by 0.1 eV, or by 0.3 for an early metal's d and 0.7 for a metal's p."}, "notes": ["Our DFT code projects the states on free atoms' orbitals, made orthogonal by Löwdin's method, and our own script averages over energy, so counts and shares are approximate.", "A shell's centre is the mean energy of the middle 80% of its filled states, over all its element's atoms, and its marks are the means around their 10% and 90% points. Its count includes its share of the bonds, so a formally empty shell has one too.", "Energies are from the Fermi level, and states are counted down to −12 eV, or −17 for Ta 5d and Si 3p. A shell may have gaps between its marks, so its centre is a mean and needn't be a level. Weight in a distant band can pull a mark far out, and the centre too.", "Densities of states are of both spins, and are converged to about 5%, except beside narrow peaks and in dips. Those at the Fermi level are averaged over about 0.1 eV, so beside a steep edge they take in its tail.", "The rest of the states lies in shells that aren't named, such as most elements' outer s, or in no orbital, as between the atoms. Most metals' empty p shells aren't projected on, so their neighbours' counts and shares take in part of that weight.", "These states are calculated without spin–orbit coupling, which would split Ta 5d."], "structure": {"origin_choice": 2, "cell": {"a": 11.115}, "sites": [["Ta", "48f", 0.4222, 0.125, 0.125], ["Ni", "32e", 0.2074, 0.2074, 0.2074], ["Si", "16c", 0, 0, 0]], "relaxed_in": "r²SCAN", "starting_structure": "a calculated one from the Materials Project"}, "values": {"filled_shells": {"Ta 5d": {"electrons_per_atom": 4.1, "centre_eV": -2.54, "lower_mark_eV": -5.3, "upper_mark_eV": -0.5}, "Ni 3d": {"electrons_per_atom": 8.8, "centre_eV": -2.71, "lower_mark_eV": -4.4, "upper_mark_eV": -1.0}, "Si 3p": {"electrons_per_atom": 3.2, "centre_eV": -4.64, "lower_mark_eV": -7.0, "upper_mark_eV": -1.4}}, "states_at_the_fermi_level_per_eV_per_atom": 0.66, "mean_states_per_eV_per_atom_in_ranges_from_the_fermi_level": {"−1.5 to 0 eV": 0.83, "−0.3 to 0 eV": 0.61, "0 to 0.3 eV": 0.82, "0 to 1.5 eV": 0.73}, "shares_at_the_fermi_level_percent": {"Ta 5d": 63, "Ni 3d": 29, "Si 3p": 3, "the rest": 5}, "states_at_the_fermi_level_per_eV_per_atom_of_its_element": {"Ta 5d": 0.84, "Ni 3d": 0.57, "Si 3p": 0.12}}, "ground_state": {"method": "r²SCAN", "program": "our DFT code", "energy_above_hull_meV_per_atom": 84, "magnetic_order": "none"}, "notes_on_the_results": {"notes": ["Within 1.5 eV of the Fermi level the density of states, per eV and atom and averaged over about 0.1 eV, is highest (1.28) at −0.80 eV. It stays above half of that from −1.33 to −0.18 eV. Within 1.5 eV of the Fermi level it is lowest (0.36) at +1.10 eV."]}, "run_times": {"this_property": ["Our DFT code, r²SCAN single point with density of states (24 atoms, 6×6×6 k-mesh, 10×10×10 k-mesh for the density of states): 28 s on 16 vCPUs (AMD EPYC)."]}}